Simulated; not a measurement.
{"formula": "Yb2(C3H2O6)3·6H2O", "space_group": "R32", "property": "refractive index and optical absorption", "method": {"name": "r²SCAN+rVV10 by independent particles, moved to HSE06's gap, without excitons, local fields, phonons or spin–orbit coupling", "program": "dft", "known_error": "We have no test on compounds of ytterbium, and in our tests on 54 other crystals with direct gaps over 1.2 eV, it missed the refractive index measured below the gap by 3% on average."}, "notes": ["Spin–orbit coupling, which is left out, splits a partly filled f shell, and may change the gap and this spectrum markedly.", "The onsets share the error of HSE06's gap. We have no test on such magnets, and in our tests on 44 magnetic insulators of 3d metals HSE06 missed the measured gap by 0.7 eV on average.", "Coordinates of k are in the reciprocal axes of the conventional cell.", "The remaining notes are on the crystal's structure and ground state.", "r²SCAN binds trivalent Yb too weakly, by about 0.6 eV for each Yb atom beyond its usual error, and divalent YbCl₂ by 0.4, in our tests against measurement. It also puts Yb's filled 4f levels too high, which narrows the gap of a compound of divalent Yb or closes it.", "Beside the open 4f shell of trivalent Ce, Eu or Yb, the gap in r²SCAN+rVV10 usually opens at the 4f levels, and was 4 to 8 times too narrow in our tests on five oxides.", "r²SCAN+rVV10 can choose the wrong magnetic order, or give one to a crystal that really has none."], "caution": "Some of these results are doubtful; see the notes after them.", "structure": {"cell": {"a": 9.512, "c": 20.134}, "sites": [["Yb", "6c", 0, 0, 0.2339], ["H", "18f", 0.0308, 0.1937, 0.6437], ["H", "18f", 0.0839, 0.241, 0.8674], ["H", "18f", 0.0712, 0.5109, 0.7945], ["C", "9d", 0.534, 0, 0], ["C", "18f", 0.0201, 0.6419, 0.0613], ["O", "18f", 0.0161, 0.1809, 0.1551], ["O", "18f", 0.0397, 0.7722, 0.7616], ["O", "18f", 0.0517, 0.1961, 0.3195], ["O", "18f", 0.0581, 0.5688, 0.2618]], "relaxed_in": "r²SCAN+rVV10", "starting_structure": "a measured one from the Crystallography Open Database"}, "values": {"refractive_index_at_long_wavelengths": 1.5, "electronic_permittivity": 2.26, "refractive_index_at_589_nm": 1.51, "refractive_index_at_589_nm_by_polarisation": {"across c": 1.53, "along c": 1.49}, "birefringence_at_long_wavelengths": 0.038, "birefringence_at_589_nm": 0.039, "abbe_number": 76, "onset_of_direct_absorption_at_1_per_μm_eV": 4.29, "onset_above_band_gap_eV": 0.07, "onset_of_direct_absorption_at_10_per_μm_eV": 8.26, "direct_absorption_at_589_nm_per_μm": 0, "efficiency_of_an_ideal_solar_cell_0.5_μm_thick_by_direct_absorption_percent": 0.0}, "ground_state": {"method": "r²SCAN+rVV10", "program": "dft", "energy_above_hull_meV_per_atom": 62, "magnetic_order": "ferromagnetic", "kind_of_order_is_decided_in_this_method": false}, "notes_on_the_results": {"notes": ["The shift to HSE06's gap, of 3.61 eV, is probably set by d or f levels. It would then be false for the other transitions, and this spectrum far from the real one.", "Every transition is moved up by 3.61 eV, which makes the least direct gap 4.23 eV, as in HSE06. That is also its band gap, to within 0.02 eV.", "The transition across r²SCAN+rVV10's least direct gap, at the zone-boundary point k = (0, 0, 1.5), is forbidden or nearly so: its Kane energy 2|p|²/m is under 0.01 eV. No transition at that point up to 3.0 eV higher has a mean Kane energy of 1 eV.", "The polarisations' onsets lie close together: their spread, from where one reaches 1 per μm to where all do, is 0.05 eV.", "Up to 11 eV, the mean ε₂, smoothed by 0.1 eV, has peaks of 0.20 at 5.2 eV, 0.34 at 8.3 eV and 1.9 at 9.8 eV.", "The shift exceeds the gap that it corrects, so the strength of the absorption near the edge is uncertain. Where that absorption is strong, the index is uncertain too, even at long wavelengths. In a magnet one shift for all transitions is crude, and those within an ion's own shell, which colour many such crystals, are missing. Its magnetic order, with its orbitals, has less symmetry than the given structure, and so adds to any difference between polarisations. Domains, or warmth, would average that part out. Local fields would lower the index and the absorption most for light polarised perpendicular to its layers. In our tests on four layered semiconductors, that index less the one within the layers was 0.2 to 0.6 too high, so a large birefringence may be half the real one, and a small one many times too small or of the wrong sign. r²SCAN+rVV10 misplaces the f levels of Yb, so the transitions from or to them are unreliable.", "The order of its spins splits polarisations that the given structure makes alike, so the spread of the onsets is unsure, and the birefringence may owe something to that order.", "The remaining notes are on the crystal's structure and ground state.", "The magnetic order is undecided, since the lowest states are too close to rank with confidence.", "A distortion to a lower symmetry shifts atoms by up to 0.02 Å, which is averaged out in the structure that is given."]}, "run_times": {"this_property": ["HSE06 single point with band energies (53 atoms, 16 k-points, bands at 3 k-points, spin-polarised): 30 min on 16 vCPUs (AMD EPYC).", "r²SCAN+rVV10 single point with independent-particle optics (53 atoms, 80 k-points, 138 empty bands, k·p interpolation between the k-points, spin-polarised): 29 min on 32 vCPUs (AMD EPYC).", "r²SCAN+rVV10 single point with independent-particle optics (53 atoms, 80 k-points, 1 k-point for the optics, 74 empty bands, spin-polarised): 15 min on 16 vCPUs (AMD EPYC).", "Together these used 28 vCPU-hours."]}}